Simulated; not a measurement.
{"property": "how strain changes a point defect's energies", "host": "zinc-blende ZnSe", "formula": "ZnSe", "defect": "Li on a site of Zn paired with N on a site of Se", "symbol": "Li_Zn–N_Se", "method": "Plane-wave PAW DFT, in a supercell of 256 sites with one k-point away from Γ, Gaussian smearing of 0.01 eV and no symmetry, at 0 K and without vibrations, dispersion or spin–orbit coupling. Each charge starts from its own lowest site, structure and spin, which a search of many sites, rebonded shapes and random moves had found in r²SCAN and HSE06, without strain and with an older build. Other low shapes or spins were tried again here, and any that came lower was taken. HSE06 relaxed the atoms to 0.005 eV/Å without strain, and to 0.01 at each strain of the series. DD-r²SCAN and r²SCAN each moved the atoms again, without strain. Each method has its own lattice and elastic constants, and its cutoff's middle is 510 eV in HSE06, 570 eV in DD-r²SCAN and 570 eV in r²SCAN. DD-r²SCAN is a dielectric-dependent global hybrid on r²SCAN, whose 15.6% of exact exchange is the inverse of r²SCAN's optical permittivity. G₀W₀ gives only the slope of the host's gap, on r²SCAN's orbitals and lattice and among 6×6×6 k-points. Each relaxed cell was searched for lower electronic states, with an open shell's net spin held. A strained one starts from the unstrained structure and magnetic order, so another form may come lower under strain. Dipoles come from the stress less the perfect supercell's, averaged over the defect's own symmetry. Charged formation energies have Kumagai and Oba's correction, with r²SCAN's static permittivity and its slope in the strain. Their dipoles take the band edge's own slope, in place of the program's estimated offset.", "known_error": "Against measurements, and as a share of their mean size, HSE06 missed the volumes of 12 dopants in Si, Ge, GaAs and diamond by 20% on average, the pressure shifts of 16 levels in Si, Ge, GaAs and InP by 19%, and the traceless dipoles of 6 defects in Si and diamond by 26%, with every clear sign right. Most of those levels' shifts are largely the band's own. No other host was checked, and so no oxide or nitride.", "definitions": "Strain and stress are positive in tension. The conventional cell's a lies along x and its b in the plane of x and y, and tensors are listed as xx, yy, zz, yz, xz and xy. The elastic dipole is minus the formation energy's slope in the strain, with the atoms' chemical potentials fixed. The relaxation volume is that energy's slope in the pressure, where 1 Å³ is 6.24 meV/GPa. It's the crystal's change of volume at a fixed number of sites. An atom's listed neighbours are only its nearest, and may leave out bonds that are over about a tenth longer. A charged defect's values depend on where its electrons go, and have the Fermi level tied to the valence band's top unless they name the conduction band. Where a strain splits either edge, dipoles and slopes take its mean, while the series takes the highest valence state and the lowest conduction one. Under biaxial strain the crystal is a film on the named plane with a free face, and under uniaxial stress a bar along the named direction with free sides, both by linear elasticity. Slopes are for the printed orientation under each equivalent plane or direction. The series takes at each sign the one that lowers the energy most, as if the defect could turn. Each charge is oriented and turned by itself, so the difference of two charges' printed slopes needn't be a level's.", "notes": ["At the charge -2: In the search this pair lay above its separated parts at every Fermi level, so it isn't bound, and would last only while they can't move.", "By the search it can also take the charge +1, at which it wasn't strained."], "host_crystal": {"space_group": "F-43m", "a_b_c_Å": {"HSE06": [5.701, 5.701, 5.701], "DD-r²SCAN": [5.664, 5.664, 5.664], "r²SCAN": [5.667, 5.667, 5.667]}, "volume_per_atom_Å3": {"HSE06": 23.16, "DD-r²SCAN": 22.71, "r²SCAN": 22.74}, "bulk_modulus_GPa": {"HSE06": 62, "DD-r²SCAN": 67, "r²SCAN": 65}, "elastic_constants_in_HSE06_GPa": {"C11": 87, "C12": 50, "C44": 40}, "band_gap_eV": {"HSE06": 2.34, "DD-r²SCAN": 2.82, "r²SCAN": 1.88}, "gap_under_pressure_meV_per_GPa": {"HSE06": 72.2, "DD-r²SCAN": 69.9, "r²SCAN": 65.7, "G₀W₀": 77.5}, "dipole_to_add_per_unit_charge_for_the_conduction_band_in_HSE06_eV": [4.5, 4.5, 4.5, 0.0, 0.0, 0.0]}, "states": [{"charge": -1, "net_spin_μB": 1, "structure_in_HSE06": {"point_group_within_0.04_Å": "3m", "in_words": "One Li has 3 Se at 2.47 Å and 1 N at 2.88 Å, and lies on a site of Zn, which in the perfect crystal has 4 neighbours at a mean 2.47 Å. One N has 3 Zn at 1.98 Å, and lies 0.47 Å from a site of Se, which in the perfect crystal has 4 neighbours at a mean 2.47 Å. The host's other largest moves are Zn by 0.37 Å, Zn by 0.37 Å and Zn by 0.37 Å. The largest moments, in μB, are 0.79 on N.", "nearest_atoms_Å": ["Li -0.83 -0.83 -0.83", "N 0.83 0.83 0.83", "Zn 1.80 1.80 -0.60", "Zn 1.80 -0.60 1.80", "Zn -0.60 1.80 1.80", "Se 0.56 -2.28 -2.28", "Se -2.28 0.56 -2.28", "Se -2.28 -2.28 0.56"]}, "Bader_charges_and_volumes_in_HSE06": "Li +0.88 e and 4.2 Å³; N -1.14 e and 19.7 Å³; the perfect host's Se -0.86 e and 31.6 Å³; the perfect host's Zn +0.86 e and 14.7 Å³", "elastic_dipole_eV": {"HSE06": [-7.7, -7.7, -7.7, 0.8, 0.8, 0.8], "DD-r²SCAN": [-8.7, -8.7, -8.7, 0.6, 0.6, 0.6], "r²SCAN": [-9.6, -9.6, -9.6, 0.3, 0.3, 0.3]}, "relaxation_volume_Å3": {"HSE06": -19.8, "DD-r²SCAN": -20.9, "r²SCAN": -23.6}, "relaxation_volume_with_the_Fermi_level_at_the_conduction_band_Å3": {"HSE06": -31.3, "DD-r²SCAN": -32.1, "r²SCAN": -34.1}, "slopes_of_the_formation_energy": {"meV_per_%_of_biaxial_strain": {"(0 0 1), (0 1 0), (1 0 0)": {"HSE06": 65, "DD-r²SCAN": 72, "r²SCAN": 79}}, "meV_per_%_of_strain_under_uniaxial_stress": {"[1 1 0], [0 1 1], [1 0 1]": {"HSE06": 24, "DD-r²SCAN": 30, "r²SCAN": 37}, "[1 -1 0], [1 0 -1], [0 1 -1]": {"HSE06": 41, "DD-r²SCAN": 42, "r²SCAN": 43}}}}, {"charge": -2, "net_spin_μB": 0, "structure_in_HSE06": {"point_group_within_0.04_Å": "3m", "in_words": "One Li has 1 N at 1.97 Å and 3 Se at 2.65 Å, and lies 0.60 Å from a site of Zn, which in the perfect crystal has 4 neighbours at a mean 2.47 Å. One N has 3 Zn at 1.92 Å and 1 Li at 1.97 Å, and lies on a site of Se, which in the perfect crystal has 4 neighbours at a mean 2.47 Å. The host's other largest moves are Zn by 0.52 Å, Zn by 0.52 Å and Zn by 0.52 Å.", "nearest_atoms_Å": ["Li -0.57 -0.57 -0.57", "N 0.57 0.57 0.57", "Zn 1.65 1.65 -0.59", "Zn 1.65 -0.59 1.65", "Zn -0.59 1.65 1.65", "Se 0.48 -2.29 -2.29", "Se -2.29 0.48 -2.29", "Se -2.29 -2.29 0.48"]}, "Bader_charges_and_volumes_in_HSE06": "Li +0.88 e and 3.8 Å³; N -1.59 e and 19.3 Å³", "elastic_dipole_eV": {"HSE06": [-10.2, -10.2, -10.2, 0.5, 0.5, 0.5], "DD-r²SCAN": [-10.7, -10.7, -10.7, 0.5, 0.5, 0.5], "r²SCAN": [-10.7, -10.7, -10.7, 0.5, 0.5, 0.5]}, "relaxation_volume_Å3": {"HSE06": -26.3, "DD-r²SCAN": -25.7, "r²SCAN": -26.2}, "relaxation_volume_with_the_Fermi_level_at_the_conduction_band_Å3": {"HSE06": -49.4, "DD-r²SCAN": -48.1, "r²SCAN": -47.2}, "slopes_of_the_formation_energy": {"meV_per_%_of_biaxial_strain": {"(0 0 1), (0 1 0), (1 0 0)": {"HSE06": 87, "DD-r²SCAN": 88, "r²SCAN": 88}}, "meV_per_%_of_strain_under_uniaxial_stress": {"[1 1 0], [0 1 1], [1 0 1]": {"HSE06": 38, "DD-r²SCAN": 39, "r²SCAN": 39}, "[1 -1 0], [1 0 -1], [0 1 -1]": {"HSE06": 49, "DD-r²SCAN": 50, "r²SCAN": 50}}}}], "levels": [{"transition": "(-1/-2)", "above_the_valence_band_eV": {"HSE06": 1.04, "DD-r²SCAN": 1.23, "r²SCAN": 0.65}, "growth_of_its_distance_from_the_valence_band_meV_per_GPa": {"HSE06": -41, "DD-r²SCAN": -30, "r²SCAN": -16}, "growth_of_its_distance_from_the_conduction_band_meV_per_GPa": {"HSE06": 113, "DD-r²SCAN": 100, "r²SCAN": 82}}], "agreement_of_the_methods": "Each of the defect's volumes and slopes has 3 methods. Of the 12 that aren't close to zero, they agree on every sign, and their range is a median 7% of the largest size. They agree on the order of the charges' volumes.", "series_in_HSE06": {"hydrostatic_pressure": {"volume_change_%": [-1.5, 0.0, 1.5], "pressure_GPa": [0.97, 0.0, -0.9], "band_gap_eV": [2.406, 2.338, 2.271], "charge_-1": {"change_in_formation_energy_meV": [-127, 0, 105], "mean_distance_from_Li_to_its_3_nearest_Se_Å": [2.487, 2.474, 2.47], "mean_distance_from_N_to_its_3_nearest_Zn_Å": [1.981, 1.983, 1.986]}, "charge_-2": {"change_in_formation_energy_meV": [-161, 0, 146], "mean_distance_from_Li_to_its_1_nearest_N_Å": [1.954, 1.969, 1.983], "mean_distance_from_N_to_its_3_nearest_Zn_Å": [1.909, 1.915, 1.92]}, "(-1/-2)_above_the_valence_band_eV": [1.01, 1.045, 1.086]}, "biaxial_strain_on_(0 0 1)_unless_another_is_named": {"strain_%": [-2.0, -1.0, 0.0, 1.0, 2.0], "stress_GPa": [-1.69, -0.82, 0.0, 0.77, 1.49], "volume_change_per_unit_strain": 0.85, "band_gap_eV": [2.35, 2.347, 2.338, 2.248, 2.16], "rise_of_the_valence_top_beyond_its_mean_slope_meV": [60, 28, 0, 51, 98], "what_spin–orbit_coupling_would_add_to_that_rise_meV": [1, 0, 0, -23, -39], "charge_-1": {"change_in_formation_energy_meV": [-217, -100, 0, 8, 10], "mean_distance_from_Li_to_its_3_nearest_Se_Å": [2.491, 2.482, 2.474, 2.469, 2.471], "mean_distance_from_N_to_its_3_nearest_Zn_Å": [1.981, 1.982, 1.983, 1.985, 1.987]}, "charge_-2": {"change_in_formation_energy_meV": [-309, -148, 0, -20, -39], "mean_distance_from_Li_to_its_1_nearest_N_Å": [1.953, 1.961, 1.969, 1.976, 1.984], "mean_distance_from_N_to_its_3_nearest_Zn_Å": [1.909, 1.912, 1.915, 1.918, 1.921]}, "(-1/-2)_above_the_valence_band_eV": [0.953, 0.997, 1.045, 1.017, 0.996]}, "uniaxial_stress_along_[1 1 0]_unless_another_is_named": {"strain_%": [-1.0, 0.0, 1.0], "stress_GPa": [-0.81, 0.0, 0.78], "volume_change_per_unit_strain": 0.43, "band_gap_eV": [2.311, 2.338, 2.292], "rise_of_the_valence_top_beyond_its_mean_slope_meV": [45, 0, 26], "what_spin–orbit_coupling_would_add_to_that_rise_meV": [-19, 0, -5], "charge_-1": {"direction": ["[1 -1 0]", null, "[1 1 0]"], "change_in_formation_energy_meV": [-87, 0, -5], "mean_distance_from_Li_to_its_3_nearest_Se_Å": [2.471, 2.474, 2.467], "mean_distance_from_N_to_its_3_nearest_Zn_Å": [1.98, 1.983, 1.982]}, "charge_-2": {"direction": ["[1 -1 0]", null, "[1 1 0]"], "change_in_formation_energy_meV": [-140, 0, -15], "mean_distance_from_Li_to_its_1_nearest_N_Å": [1.965, 1.969, 1.974], "mean_distance_from_N_to_its_3_nearest_Zn_Å": [1.913, 1.915, 1.916]}, "(-1/-2)_above_the_valence_band_eV": [0.992, 1.045, 1.035]}}, "run_times": ["r²SCAN relaxation and search for lower states of the perfect supercell, in the DFT code (256 atoms): 510 s on 32 vCPUs (Intel Xeon).", "r²SCAN relaxation, in the DFT code, 2 runs (256 atoms): 555 to 1,077 s each on 32 vCPUs (Intel Xeon 6975P-C).", "HSE06 relaxation and search for lower states of the perfect supercell, in the DFT code (256 atoms): 128 s on one H200.", "HSE06 relaxation and search for lower states, in the DFT code, 2 runs (256 atoms): 146 to 152 s each on one H100.", "HSE06 relaxations and searches for lower states under strain of the perfect supercell, in the DFT code, 4 runs (256 atoms): 233 to 450 s each on one H200.", "HSE06 relaxations and searches for lower states under strain, in the DFT code, 2 runs (256 atoms): 1,093 to 1,118 s each on one H100.", "DD-r²SCAN relaxation and search for lower states of the perfect supercell, in the DFT code (256 atoms): 177 s on one H200.", "DD-r²SCAN relaxation and search for lower states, in the DFT code, 2 runs (256 atoms): 206 to 213 s each on one H100.", "r²SCAN relaxation and search for lower states, in the DFT code, 2 runs (256 atoms): 928 to 1,380 s each on 32 vCPUs (AMD EPYC 9755, Intel Xeon 6975P-C)."]}